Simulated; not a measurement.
{"formula": "Ti2Mn2CoRhGe2", "space_group": "P-4m2", "property": "magnetic ground state among collinear orders", "method": {"name": "r²SCAN", "program": "dft", "known_error": "On insulators without a U in our tests, it told rightly whether a magnet has a net moment or is an antiferromagnet in 124 of 135, missed measured ordered moments by 0.4 μB on average, and gave an order to 9 of 22 that really have none. Its competing phases and elements may have used any of our builds. Put on one zero, their energies agreed within 0.13 meV per atom in nine of ten, but about one magnetic run in fifty ended in another state."}, "notes": ["r²SCAN puts the magnetic metals Cr, Fe and Co too low in energy beside many of their compounds, so one that has been made can seem unstable, most of all where that element is among its competing phases.", "In an intermetallic compound, boride, carbide or silicide of a transition metal, the gap in r²SCAN can be too wide as well as too narrow."], "structure": {"cell": {"a": 4.14, "c": 5.868}, "sites": [["Ti", "2g", 0, 0.5, 0.2448], ["Mn", "1a", 0, 0, 0], ["Mn", "1c", 0.5, 0.5, 0.5], ["Co", "1b", 0.5, 0.5, 0], ["Rh", "1d", 0, 0, 0.5], ["Ge", "2g", 0, 0.5, 0.7581]], "relaxed_in": "r²SCAN", "starting_structure": "a calculated one from the Open Quantum Materials Database"}, "values": {"magnetic_order": "none", "kind_of_order_is_decided_in_this_method": true, "net_moment_μB_per_formula_unit": 0.0}, "ground_state": {"method": "r²SCAN", "program": "dft", "energy_above_hull_meV_per_atom": 170}, "notes_on_the_results": {"notes": ["This is the lowest state found from seven collinear starts. With the two compared states relaxed and with the full k-points, the best magnetic state is antiferromagnetic, with moments of up to 3.0 μB, and lies 51 meV per Mn or Co atom higher."]}}